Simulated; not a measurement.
{"material": "amorphous SiO₂/largely crystalline HfO₂ with an oxide layer of 50% Al and 50% B", "family": "dipole layers between amorphous silica and largely crystalline hafnia", "design": {"dopant": "Al", "codopant": "B", "share": 50}, "added_cations_1e14_per_cm2": {"Al": 3.63, "B": 3.63}, "method": "Learned potentials made this structure. NEP89 quenched the two films, and PET-MAD relaxed them, and then, with every mass set to 25 u, melted the middle of the stack at 5000 K, held it at 3200 K for 4.5 ps, cooled it to 1400 K in 9 ps and then to 100 K, and relaxed it. r²SCAN at 500 eV (PAW, Γ point, dipole correction) then relaxed it for up to 12 steps, towards 0.12 eV/Å. Atoms tagged 0 stayed where the potentials put them, and those tagged 2 moved as one body. The undoped stacks' and crystalline oxides' values were calculated beforehand in the DFT code, with the same PAW files. A threshold shift is the vacuum step of a blank, which is the same stack with a layer of HfO₂, less this stack's.", "check_against_measurements": "This method missed its check: for six elements, differences between mean shifts were 0.32 V off, where 0.25 was allowed and predicting no change gives 0.44. That supports a large change's direction, and not its size. The other quantities are unchecked. Measured with Al alone, in other stacks: +40 mV for each 10¹⁴/cm² (Suarez-Segovia et al., IEEE Electron Device Letters), and +0.12 V for 0.56 nm of its oxide (Zheng et al., IEEE Transactions on Electron Devices, 2022). No measured shift was compared for B.", "limits": "There is no silicon channel, gate metal or fixed charge, and the layer was put at the interface by hand. The potentials have no explicit long-range electrostatics. PET-MAD's energies favour large dipoles more than r²SCAN's do, so it probably exaggerates differences between layers. The slab's free faces can set its gap. The melt's height is fixed by an assumed volume for each oxide, which the added thickness mostly repeats.", "note": "This is one small glass. Its step scatters from glass to glass by 0.6 to 1.2 V, depending on the layer, so only the mean of many is a prediction. A state's shares are as the DFT code divides it among the atoms, and another division would give other shares.", "zero_of_the_shifts": "The blank only adds HfO₂ to HfO₂, which should shift nothing, yet its vacuum step lies 0.26 ± 0.05 V from that of the stack with no layer, for an unknown cause. So the zero of these shifts is unsure by about that much, and those from the blank were mostly more negative than the measured ones.", "threshold_shift_of_all_cells_V": {"mean": 0.003, "standard_error": 0.094, "cells": 128, "mean_from_the_stack_with_no_layer": 0.268}, "r2SCAN": {"vacuum_step_hafnia_less_silica_eV": -0.847, "slab_gap_eV": 3.804, "highest_filled_state_shares": {"O": 0.95, "Si": 0.0, "Hf": 0.05, "B": 0.0, "Al": 0.0}, "lowest_empty_state_shares": {"O": 0.38, "Si": 0.0, "Hf": 0.62, "B": 0.01, "Al": 0.0}, "threshold_shift_V": -0.449, "largest_force_left_eV_per_angstrom": 0.071, "dopants": {"Al": {"effective_coordination_number": 3.86, "oxygen_bond_angstrom": 1.785, "share_of_its_oxygens_on_Si": 0.38, "share_of_its_oxygens_on_Hf": 0.69}, "B": {"effective_coordination_number": 2.96, "oxygen_bond_angstrom": 1.367, "share_of_its_oxygens_on_Si": 0.25, "share_of_its_oxygens_on_Hf": 0.75}}, "Si_O_Si_bridges": 43, "oxygens_on_one_Si": 10, "O_O_bonds": 0}, "structure_from_the_learned_potentials": {"cell_angstrom": [10.5, 10.5, 28.0], "elements": "O O Si O O O O Si O O O Si O O O Si O Si Si O O O O O O O Si O Si Si O O O Si O O Si O Si O Si O O O O Si O O Si O Si O O O O Si O O Si O O Si Si O O Si Si O Si Si O O O O Hf O O O O O O O O O Hf Hf O Hf Hf O O Hf O Hf O O O Hf O Hf Hf O O O O O O Hf Hf O O O Hf Hf O O Hf O Hf O O Hf O O O Hf O O O O Hf Hf O Hf O O O Hf O O O O Hf Hf O B O O B O O O O Al O O Al Al O O Al B B O", "tags": "10001001100001100100101100100110101011111001100111110011100001001111001122121112221222121112211211212121222122111212121122221221111222112111212111111111111111111111", "positions_angstrom": [[6.484, 9.296, 9.651], [10.329, 9.98, 5.247], [3.38, 1.358, 5.95], [6.757, 5.049, 8.144], [0.78, 9.273, 9.727], [6.169, 8.656, 5.446], [4.841, 9.188, 7.629], [3.862, 7.271, 10.582], [4.754, 7.59, 14.712], [3.032, 5.545, 5.022], [8.821, 7.913, 5.323], [7.364, 7.682, 5.99], [7.902, 3.769, 6.175], [8.096, 7.462, 10.167], [2.983, 2.006, 10.077], [0.332, 0.782, 6.065], [10.494, 8.426, 7.355], [4.123, 2.081, 8.965], [10.331, 9.633, 8.444], [9.469, 2.91, 8.171], [8.952, 3.971, 10.486], [4.723, 3.605, 8.771], [4.73, 6.122, 9.753], [5.076, 0.817, 9.367], [10.488, 4.592, 6.467], [1.016, 7.548, 5.056], [10.208, 3.599, 9.525], [3.54, 8.05, 5.684], [9.413, 3.357, 6.61], [4.069, 6.542, 13.571], [7.994, 3.971, 12.989], [0.295, 0.471, 7.669], [0.741, 2.957, 10.608], [10.304, 8.426, 5.725], [4.847, 5.133, 13.63], [1.853, 0.997, 5.629], [1.122, 8.249, 10.962], [8.321, 9.368, 12.136], [2.191, 2.652, 11.316], [8.028, 8.067, 17.622], [7.685, 3.427, 11.335], [9.912, 2.078, 5.743], [6.963, 6.157, 5.686], [6.414, 4.25, 10.719], [0.679, 4.771, 8.911], [3.625, 4.202, 5.788], [1.872, 6.428, 7.187], [2.234, 7.126, 10.525], [7.722, 8.524, 9.02], [4.04, 8.799, 10.041], [5.664, 4.802, 9.372], [7.487, 1.842, 11.438], [3.558, 1.579, 7.557], [3.666, 2.724, 5.098], [3.341, 3.698, 11.949], [5.031, 9.71, 9.148], [3.195, 3.171, 14.514], [4.324, 0.111, 5.483], [2.386, 6.914, 5.703], [5.187, 4.408, 6.155], [7.48, 7.823, 7.59], [8.672, 7.848, 11.65], [4.714, 9.126, 6.028], [2.556, 3.998, 7.011], [10.255, 7.56, 11.464], [8.711, 5.464, 13.567], [4.24, 3.648, 13.334], [1.815, 1.769, 12.588], [6.7, 4.818, 6.532], [1.29, 4.928, 7.423], [8.149, 6.656, 12.639], [8.806, 9.722, 8.893], [6.336, 5.741, 22.914], [1.086, 8.495, 21.153], [1.827, 1.328, 14.492], [1.078, 5.767, 20.962], [9.886, 5.612, 16.513], [4.572, 3.521, 17.207], [7.962, 5.547, 15.016], [4.59, 8.497, 21.142], [4.589, 0.522, 20.957], [6.337, 0.491, 22.909], [6.451, 4.356, 19.293], [2.834, 5.742, 22.908], [9.839, 9.615, 21.451], [8.084, 1.778, 22.546], [10.154, 7.027, 19.075], [8.085, 7.026, 22.544], [0.647, 1.613, 17.538], [7.705, 5.385, 17.325], [3.035, 10.325, 14.502], [4.586, 1.779, 22.54], [4.585, 3.245, 21.151], [4.892, 9.903, 14.749], [7.195, 2.984, 16.06], [9.836, 8.179, 22.978], [2.876, 5.12, 19.149], [7.947, 3.462, 18.189], [6.334, 8.182, 22.966], [4.742, 5.254, 18.544], [4.586, 7.032, 22.535], [4.893, 8.659, 16.711], [6.334, 2.932, 22.975], [6.699, 1.832, 18.352], [1.082, 3.242, 21.151], [9.833, 5.738, 22.914], [8.092, 8.492, 21.153], [8.103, 0.289, 18.862], [9.831, 4.361, 21.444], [9.833, 2.93, 22.971], [8.417, 10.298, 16.88], [1.034, 10.184, 17.492], [8.261, 6.541, 18.983], [2.833, 4.363, 21.444], [9.736, 9.685, 19.363], [2.839, 8.181, 22.965], [0.98, 8.621, 18.631], [9.839, 0.489, 22.923], [9.221, 0.062, 14.925], [2.921, 8.95, 19.268], [2.834, 2.931, 22.971], [2.839, 9.614, 21.44], [8.092, 0.516, 20.966], [4.587, 5.766, 20.958], [9.399, 4.624, 19.154], [1.084, 1.778, 22.543], [2.84, 0.49, 22.908], [5.818, 10.224, 13.097], [5.859, 6.971, 18.987], [6.353, 9.749, 19.307], [1.005, 6.335, 15.227], [6.336, 4.363, 21.445], [8.082, 3.238, 21.151], [1.083, 7.028, 22.542], [9.258, 1.913, 18.399], [10.418, 1.568, 15.62], [8.083, 5.766, 20.962], [0.936, 5.285, 18.314], [7.945, 1.182, 13.926], [2.334, 1.925, 16.435], [1.082, 0.52, 20.962], [1.911, 4.855, 16.422], [6.343, 9.614, 21.44], [4.852, 8.628, 18.77], [5.367, 0.831, 15.95], [8.257, 8.898, 16.606], [5.563, 2.733, 13.494], [1.631, 8.996, 12.32], [4.708, 7.412, 16.117], [1.39, 7.211, 17.243], [1.088, 3.322, 18.371], [0.382, 10.348, 13.816], [0.704, 8.154, 14.436], [7.284, 0.324, 12.372], [2.58, 6.293, 14.03], [10.278, 5.422, 13.831], [3.031, 3.528, 16.28], [7.126, 2.776, 14.271], [8.437, 8.694, 15.276], [4.324, 7.237, 12.142], [5.766, 2.196, 16.882], [8.561, 5.558, 16.237], [0.954, 9.087, 13.515], [4.492, 6.287, 16.786]]}, "structure_after_r2SCAN": {"cell_angstrom": [10.5, 10.5, 28.0], "elements": "O O Si O O O O Si O O O Si O O O Si O Si Si O O O O O O O Si O Si Si O O O Si O O Si O Si O Si O O O O Si O O Si O Si O O O O Si O O Si O O Si Si O O Si Si O Si Si O O O O Hf O O O O O O O O O Hf Hf O Hf Hf O O Hf O Hf O O O Hf O Hf Hf O O O O O O Hf Hf O O O Hf Hf O O Hf O Hf O O Hf O O O Hf O O O O Hf Hf O Hf O O O Hf O O O O Hf Hf O B O O B O O O O Al O O Al Al O O Al B B O", "tags": "10001001100001100100101100100110101011111001100111110011100001001111001122121112221222121112211211212121222122111212121122221221111222112111212111111111111111111111", "positions_angstrom": [[6.481, 9.451, 9.613], [10.329, 9.98, 5.247], [3.38, 1.358, 5.95], [6.757, 5.049, 8.144], [0.786, 9.272, 9.704], [6.169, 8.656, 5.446], [4.841, 9.188, 7.629], [3.796, 7.202, 10.423], [4.51, 7.478, 14.467], [3.032, 5.545, 5.022], [8.821, 7.913, 5.323], [7.364, 7.682, 5.99], [7.902, 3.769, 6.175], [7.978, 7.505, 10.114], [2.751, 2.152, 9.858], [0.332, 0.782, 6.065], [10.494, 8.426, 7.355], [4.052, 2.123, 8.957], [10.331, 9.633, 8.444], [9.469, 2.91, 8.171], [8.818, 4.042, 10.37], [4.723, 3.605, 8.771], [4.696, 6.145, 9.546], [4.904, 0.827, 9.468], [10.488, 4.592, 6.467], [1.016, 7.548, 5.056], [10.133, 3.646, 9.507], [3.54, 8.05, 5.684], [9.413, 3.357, 6.61], [3.866, 6.367, 13.384], [7.851, 3.814, 12.809], [0.295, 0.471, 7.669], [0.547, 2.984, 10.661], [10.304, 8.426, 5.725], [4.642, 4.979, 13.624], [1.853, 0.997, 5.629], [1.104, 8.136, 10.834], [8.302, 9.319, 12.173], [2.047, 2.646, 11.2], [7.596, 8.164, 17.34], [7.574, 3.373, 11.167], [9.912, 2.078, 5.743], [6.963, 6.157, 5.686], [6.312, 4.287, 10.691], [0.67, 4.768, 8.908], [3.625, 4.202, 5.788], [1.872, 6.428, 7.187], [2.179, 7.038, 10.28], [7.679, 8.592, 8.983], [4.029, 8.757, 10.017], [5.634, 4.822, 9.319], [7.391, 1.78, 11.128], [3.558, 1.579, 7.557], [3.666, 2.724, 5.098], [3.161, 3.7, 11.836], [4.97, 9.737, 9.153], [3.008, 2.939, 14.323], [4.324, 0.111, 5.483], [2.386, 6.914, 5.703], [5.187, 4.408, 6.155], [7.48, 7.823, 7.59], [8.618, 7.794, 11.577], [4.714, 9.126, 6.028], [2.556, 3.998, 7.011], [10.193, 7.518, 11.326], [8.535, 5.312, 13.33], [4.061, 3.515, 13.204], [1.81, 1.575, 12.335], [6.7, 4.818, 6.532], [1.29, 4.928, 7.423], [8.037, 6.558, 12.445], [8.807, 9.745, 8.889], [5.911, 5.578, 22.451], [0.661, 8.332, 20.69], [1.634, 1.133, 14.225], [0.652, 5.604, 20.499], [9.63, 5.37, 16.203], [4.255, 3.434, 16.88], [7.726, 5.431, 14.726], [4.164, 8.334, 20.678], [4.163, 0.359, 20.493], [5.911, 0.328, 22.446], [6.039, 4.197, 18.869], [2.408, 5.58, 22.444], [9.413, 9.452, 20.988], [7.659, 1.615, 22.083], [9.699, 6.917, 18.644], [7.66, 6.864, 22.08], [0.192, 1.369, 17.101], [7.415, 5.297, 17.005], [2.841, 10.12, 14.23], [4.161, 1.617, 22.077], [4.159, 3.083, 20.688], [4.719, 9.823, 14.372], [6.928, 2.906, 15.799], [9.41, 8.017, 22.515], [2.483, 4.817, 18.782], [7.62, 3.29, 17.885], [5.908, 8.019, 22.502], [4.351, 5.121, 18.227], [4.16, 6.869, 22.072], [4.705, 8.738, 16.337], [5.908, 2.769, 22.512], [6.325, 1.664, 18.007], [0.656, 3.08, 20.687], [9.408, 5.575, 22.451], [7.666, 8.329, 20.69], [7.662, 0.02, 18.351], [9.406, 4.199, 20.98], [9.407, 2.767, 22.508], [8.041, 10.233, 16.318], [0.525, 9.901, 16.919], [7.798, 6.493, 18.617], [2.407, 4.2, 20.98], [9.351, 9.559, 18.918], [2.414, 8.018, 22.501], [0.567, 8.459, 18.205], [9.414, 0.326, 22.459], [9.037, -0.269, 14.398], [2.507, 8.823, 18.811], [2.408, 2.768, 22.507], [2.414, 9.451, 20.976], [7.666, 0.353, 20.502], [4.162, 5.604, 20.495], [9.061, 4.443, 18.815], [0.659, 1.615, 22.079], [2.415, 0.327, 22.444], [5.637, 10.1, 12.686], [5.599, 6.825, 18.707], [5.87, 9.596, 18.869], [0.789, 6.159, 14.955], [5.91, 4.2, 20.982], [7.657, 3.076, 20.688], [0.657, 6.866, 22.079], [8.852, 1.687, 17.999], [10.139, 1.351, 15.155], [7.658, 5.603, 20.498], [0.518, 5.094, 17.977], [7.744, 1.045, 13.628], [2.031, 1.671, 16.196], [0.656, 0.357, 20.498], [1.68, 4.702, 16.091], [5.917, 9.452, 20.977], [4.438, 8.395, 18.365], [5.12, 0.845, 15.459], [7.93, 8.815, 16.212], [5.396, 2.617, 13.2], [1.721, 8.722, 12.208], [4.405, 7.479, 15.855], [1.05, 6.993, 16.931], [0.61, 3.141, 17.825], [0.294, 10.174, 13.404], [0.534, 8.051, 14.251], [7.112, 0.27, 12.064], [2.346, 6.152, 13.722], [10.099, 5.241, 13.553], [2.675, 3.297, 16.06], [6.926, 2.601, 14.041], [8.244, 8.409, 14.964], [4.242, 7.002, 11.961], [5.447, 2.11, 16.548], [8.304, 5.398, 15.946], [0.925, 8.921, 13.314], [4.02, 6.519, 16.713]]}, "run_times": ["melt and quench of 2 cells with the learned potential PET-MAD, 64 runs (164 atoms): 2,103 to 6,297 s each on 4 vCPUs (AMD EPYC, Intel Xeon).", "r²SCAN relaxation, 128 runs (164 atoms): 118 to 925 s each on 16 vCPUs (AMD EPYC, Intel Xeon).", "HSE06 single point, 4 runs (164 atoms): 369 to 558 s each on 16 vCPUs (AMD EPYC)."]}